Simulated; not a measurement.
{"series": "Ions by the loss of iPr from M(iPr), in the gas", "what_changes": "the central atom, M", "about": "These values are gathered from the members' own records, and the series may have further members that aren't given here. A pair of members is compared in the methods that have both. The methods disagree on it if two put it in opposite orders, each by more than any stated margin, and it's otherwise too close to tell if one is within that margin. Signs are counted likewise. A percentage is null where the mean size is within the margin. Agreement between methods doesn't show that they're right.", "quantities": [{"quantity": "the threshold at 0 K of dissociative attachment, with the electron on what is lost, in eV", "methods_and_checks": ["A threshold is the least energy that an electron has to bring for the parts at rest, with no barrier or resonance calculated, and a negative one means that the step gives out energy. Single points in PySCF, in a triple-zeta basis with diffuse functions (quadruple zeta for CCSD(T)), on ωB97X-D3(BJ) structures, with a shared spin–orbit shift and, unless the value is vertical, zero-point energy. A member may never have been made. Each ion has the lowest form that any start reached. Other isomers weren't searched for, and may lie lower. Thresholds of attachment aren't checked against measurements."], "members": [{"member": "e⁻ + Zn(iPr) → Zn + iPr⁻", "ωB97M-V": 0.55, "PBE0-D3(BJ)": 0.72, "r²SCAN-D4": 0.76, "B2GP-PLYP-D3(BJ)": 0.65, "CCSD(T)": 0.65}, {"member": "e⁻ + Al(iPr) → Al + iPr⁻", "ωB97M-V": 2.9, "PBE0-D3(BJ)": 2.82, "r²SCAN-D4": 2.68, "B2GP-PLYP-D3(BJ)": 2.87, "CCSD(T)": 2.82}, {"member": "e⁻ + Ga(iPr) → Ga + iPr⁻", "ωB97M-V": 2.5, "PBE0-D3(BJ)": 2.54, "r²SCAN-D4": 2.43, "B2GP-PLYP-D3(BJ)": 2.6, "CCSD(T)": 2.5}, {"member": "e⁻ + Sn(iPr) → Sn + iPr⁻", "note": "One determinant may give only part of the spin–orbit lowering of the free Sn, so thresholds that produce it may be too high.", "ωB97M-V": 2.13, "PBE0-D3(BJ)": 2.2, "r²SCAN-D4": 2.1, "B2GP-PLYP-D3(BJ)": 2.23, "CCSD(T)": 2.11}, {"member": "e⁻ + Se(iPr) → Se + iPr⁻", "ωB97M-V": 2.83, "PBE0-D3(BJ)": 2.94, "r²SCAN-D4": 2.86, "B2GP-PLYP-D3(BJ)": 2.85, "CCSD(T)": 2.75}, {"member": "e⁻ + Te(iPr) → Te + iPr⁻", "note": "Te(iPr) keeps 1 imaginary mode, of up to 65i cm⁻¹, which pushing the atoms that way didn't remove.", "ωB97M-V": 2.35, "PBE0-D3(BJ)": 2.47, "r²SCAN-D4": 2.33, "B2GP-PLYP-D3(BJ)": 2.39, "CCSD(T)": 2.28}], "agreement": {"margin": 0.05, "all methods": {"on_each_member's_sign": {"agree": 6, "disagree": 0}, "on_each_pair's_order": {"agree": 14, "disagree": 1}}, "PBE0-D3(BJ) against ωB97M-V": {"on_each_member's_sign": {"agree": 6, "disagree": 0}, "on_each_pair's_order": {"agree": 14, "disagree": 1}, "mean_difference": 0.0717, "mean_absolute_difference_as_percent_of_the_mean_size": 4.4, "mean_absolute_difference_in_changes_between_members_as_percent_of_their_mean_size": 10.9}, "r²SCAN-D4 against ωB97M-V": {"on_each_member's_sign": {"agree": 6, "disagree": 0}, "on_each_pair's_order": {"agree": 14, "disagree": 1}, "mean_difference": -0.0167, "mean_absolute_difference_as_percent_of_the_mean_size": 4.4, "mean_absolute_difference_in_changes_between_members_as_percent_of_their_mean_size": 17.6}, "B2GP-PLYP-D3(BJ) against ωB97M-V": {"on_each_member's_sign": {"agree": 6, "disagree": 0}, "on_each_pair's_order": {"agree": 14, "disagree": 0, "too_close_to_tell": 1}, "mean_difference": 0.055, "mean_absolute_difference_as_percent_of_the_mean_size": 2.9, "mean_absolute_difference_in_changes_between_members_as_percent_of_their_mean_size": 6.8}, "CCSD(T) against ωB97M-V": {"on_each_member's_sign": {"agree": 6, "disagree": 0}, "on_each_pair's_order": {"agree": 15, "disagree": 0}, "mean_difference": -0.025, "mean_absolute_difference_as_percent_of_the_mean_size": 2.6, "mean_absolute_difference_in_changes_between_members_as_percent_of_their_mean_size": 8.5}}}, {"quantity": "the threshold at 0 K of dissociative ionisation, in eV", "methods_and_checks": ["A threshold is the least energy that an electron has to bring for the parts at rest, with no barrier or resonance calculated, and a negative one means that the step gives out energy. Single points in PySCF, in a triple-zeta basis with diffuse functions (quadruple zeta for CCSD(T)), on ωB97X-D3(BJ) structures, with a shared spin–orbit shift and, unless the value is vertical, zero-point energy. A member may never have been made. Each ion has the lowest form that any start reached. Other isomers weren't searched for, and may lie lower. The check that follows covers only the members that are marked as within it. On 16 measured thresholds of dissociative ionisation (of halomethanes, three hydrides and three carbonyls), ωB97M-V is off by a mean of 0.25 eV (2.1%), which passes the limit of 3% that was set beforehand, as do its trends."], "members": [{"member": "e⁻ + Zn(iPr) → Zn⁺ + iPr + 2 e⁻", "ωB97M-V": 9.69, "PBE0-D3(BJ)": 9.61, "r²SCAN-D4": 9.76, "B2GP-PLYP-D3(BJ)": 9.59, "CCSD(T)": 9.8}, {"member": "e⁻ + Al(iPr) → Al⁺ + iPr + 2 e⁻", "ωB97M-V": 8.27, "PBE0-D3(BJ)": 8.5, "r²SCAN-D4": 8.42, "B2GP-PLYP-D3(BJ)": 8.4, "CCSD(T)": 8.56}, {"member": "e⁻ + Ga(iPr) → Ga⁺ + iPr + 2 e⁻", "ωB97M-V": 8.12, "PBE0-D3(BJ)": 8.17, "r²SCAN-D4": 8.17, "B2GP-PLYP-D3(BJ)": 8.2, "CCSD(T)": 8.25}, {"member": "e⁻ + Sn(iPr) → Sn⁺ + iPr + 2 e⁻", "ωB97M-V": 8.88, "PBE0-D3(BJ)": 8.95, "r²SCAN-D4": 8.93, "B2GP-PLYP-D3(BJ)": 8.94, "CCSD(T)": 9.02}, {"member": "e⁻ + Se(iPr) → Se⁺ + iPr + 2 e⁻", "ωB97M-V": 12.24, "PBE0-D3(BJ)": 12.26, "r²SCAN-D4": 12.22, "B2GP-PLYP-D3(BJ)": 12.13, "CCSD(T)": 12.12}, {"member": "e⁻ + Te(iPr) → Te⁺ + iPr + 2 e⁻", "note": "Te(iPr) keeps 1 imaginary mode, of up to 65i cm⁻¹, which pushing the atoms that way didn't remove.", "ωB97M-V": 11.05, "PBE0-D3(BJ)": 11.05, "r²SCAN-D4": 10.93, "B2GP-PLYP-D3(BJ)": 10.94, "CCSD(T)": 10.91}], "agreement": {"margin": 0.05, "all methods": {"on_each_member's_sign": {"agree": 6, "disagree": 0}, "on_each_pair's_order": {"agree": 15, "disagree": 0}}, "PBE0-D3(BJ) against ωB97M-V": {"on_each_member's_sign": {"agree": 6, "disagree": 0}, "on_each_pair's_order": {"agree": 15, "disagree": 0}, "mean_difference": 0.0483, "mean_absolute_difference_as_percent_of_the_mean_size": 0.8, "mean_absolute_difference_in_changes_between_members_as_percent_of_their_mean_size": 6.0}, "r²SCAN-D4 against ωB97M-V": {"on_each_member's_sign": {"agree": 6, "disagree": 0}, "on_each_pair's_order": {"agree": 15, "disagree": 0}, "mean_difference": 0.03, "mean_absolute_difference_as_percent_of_the_mean_size": 0.8, "mean_absolute_difference_in_changes_between_members_as_percent_of_their_mean_size": 5.4}, "B2GP-PLYP-D3(BJ) against ωB97M-V": {"on_each_member's_sign": {"agree": 6, "disagree": 0}, "on_each_pair's_order": {"agree": 15, "disagree": 0}, "mean_difference": -0.00833, "mean_absolute_difference_as_percent_of_the_mean_size": 1.0, "mean_absolute_difference_in_changes_between_members_as_percent_of_their_mean_size": 6.5}, "CCSD(T) against ωB97M-V": {"on_each_member's_sign": {"agree": 6, "disagree": 0}, "on_each_pair's_order": {"agree": 15, "disagree": 0}, "mean_difference": 0.0683, "mean_absolute_difference_as_percent_of_the_mean_size": 1.6, "mean_absolute_difference_in_changes_between_members_as_percent_of_their_mean_size": 9.9}}}, {"quantity": "the threshold at 0 K of dissociative attachment, with the electron on what remains, in eV", "methods_and_checks": ["A threshold is the least energy that an electron has to bring for the parts at rest, with no barrier or resonance calculated, and a negative one means that the step gives out energy. Single points in PySCF, in a triple-zeta basis with diffuse functions (quadruple zeta for CCSD(T)), on ωB97X-D3(BJ) structures, with a shared spin–orbit shift and, unless the value is vertical, zero-point energy. A member may never have been made. Each ion has the lowest form that any start reached. Other isomers weren't searched for, and may lie lower. Thresholds of attachment aren't checked against measurements."], "members": [{"member": "e⁻ + Al(iPr) → Al⁻ + iPr", "ωB97M-V": 2.29, "PBE0-D3(BJ)": 1.91, "r²SCAN-D4": 1.67, "B2GP-PLYP-D3(BJ)": 2.21, "CCSD(T)": 2.16}, {"member": "e⁻ + Ga(iPr) → Ga⁻ + iPr", "note": "One determinant may give only part of the spin–orbit lowering of the free Ga⁻, so thresholds that produce it may be too high.", "ωB97M-V": 2.03, "PBE0-D3(BJ)": 1.8, "r²SCAN-D4": 1.59, "B2GP-PLYP-D3(BJ)": 2.08, "CCSD(T)": 2.02}, {"member": "e⁻ + Sn(iPr) → Sn⁻ + iPr", "ωB97M-V": 0.73, "PBE0-D3(BJ)": 0.54, "r²SCAN-D4": 0.31, "B2GP-PLYP-D3(BJ)": 0.76, "CCSD(T)": 0.65}, {"member": "e⁻ + Se(iPr) → Se⁻ + iPr", "ωB97M-V": 0.55, "PBE0-D3(BJ)": 0.54, "r²SCAN-D4": 0.38, "B2GP-PLYP-D3(BJ)": 0.57, "CCSD(T)": 0.57}, {"member": "e⁻ + Te(iPr) → Te⁻ + iPr", "note": "Te(iPr) keeps 1 imaginary mode, of up to 65i cm⁻¹, which pushing the atoms that way didn't remove.", "ωB97M-V": 0.15, "PBE0-D3(BJ)": 0.14, "r²SCAN-D4": -0.02, "B2GP-PLYP-D3(BJ)": 0.21, "CCSD(T)": 0.18}], "agreement": {"margin": 0.05, "all methods": {"on_each_member's_sign": {"agree": 4, "disagree": 0, "too_close_to_tell": 1}, "on_each_pair's_order": {"agree": 9, "disagree": 1}}, "PBE0-D3(BJ) against ωB97M-V": {"on_each_member's_sign": {"agree": 5, "disagree": 0}, "on_each_pair's_order": {"agree": 9, "disagree": 0, "too_close_to_tell": 1}, "mean_difference": -0.164, "mean_absolute_difference_as_percent_of_the_mean_size": 14.3, "mean_absolute_difference_in_changes_between_members_as_percent_of_their_mean_size": 16.7}, "r²SCAN-D4 against ωB97M-V": {"on_each_member's_sign": {"agree": 4, "disagree": 0, "too_close_to_tell": 1}, "on_each_pair's_order": {"agree": 9, "disagree": 1}, "mean_difference": -0.364, "mean_absolute_difference_as_percent_of_the_mean_size": 31.7, "mean_absolute_difference_in_changes_between_members_as_percent_of_their_mean_size": 20.3}, "B2GP-PLYP-D3(BJ) against ωB97M-V": {"on_each_member's_sign": {"agree": 5, "disagree": 0}, "on_each_pair's_order": {"agree": 10, "disagree": 0}, "mean_difference": 0.016, "mean_absolute_difference_as_percent_of_the_mean_size": 4.2, "mean_absolute_difference_in_changes_between_members_as_percent_of_their_mean_size": 5.4}, "CCSD(T) against ωB97M-V": {"on_each_member's_sign": {"agree": 5, "disagree": 0}, "on_each_pair's_order": {"agree": 10, "disagree": 0}, "mean_difference": -0.034, "mean_absolute_difference_as_percent_of_the_mean_size": 4.7, "mean_absolute_difference_in_changes_between_members_as_percent_of_their_mean_size": 7.3}}}]}